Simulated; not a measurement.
{"property": "core-level binding energies and their shifts (XPS)", "surface": "amorphous SiO₂ with 4.1 OH per nm²", "species": "What this step leaves on the surface.", "step": "Later ligand exchange, on amorphous SiO₂ with 4.1 OH per nm²: first WF₆ binds at O–H and loses F as HF; and in this step the grafted group loses F as HF to another O–H", "equation": "O–H* + O–WF₅* → (O)₂WF₄* + HF", "notation": "A star marks what is bound to the surface. The atoms before a grafted atom count the surface's hydrogens that its ligands have taken, and it may be bonded to more.", "molecules": ["WF₆, tungsten hexafluoride", "HF, hydrogen fluoride"], "structure_from": "r²SCAN+rVV10 in our DFT code relaxed it, after a search with a learned potential. In that functional the step's energy is +0.72 eV, where a negative one is downhill. That doesn't show that the step occurs, and the product may have lower forms.", "series": ["Core levels after a step on several surfaces: first WF₆ binds at X–H and loses F as HF; and in this step the grafted group loses F as HF to another X–H, changing the surface", "Core levels after a step on amorphous SiO₂ with 4.1 OH per nm²: first MF₆ binds at O–H and loses F as HF; and in this step the grafted group loses F as HF to another O–H, changing the central atom M", "Core levels after a step on amorphous SiO₂ with 4.1 OH per nm²: first WL₆ binds at O–H and loses L as HL; and in this step the grafted group loses L as HL to another O–H, changing the ligand L", "Core levels after a step on amorphous SiO₂ with 4.1 OH per nm²: WF₆ loses one F after another, the first as it arrives from the gas, changing the number of ligands already lost"], "slab": "The slab was cut from a glass that the learned potential PET-MAD-S 1.6 quenched from the melt, and that r²SCAN+rVV10 relaxed to zero stress. Its lower part is held, and the cut bonds there are capped with H or OH. That potential chose which silanols to condense, and annealed the top, and r²SCAN+rVV10 then chose among several forms. Here its cell has 60 O, 29 Si, 10 H, W and 4 F in all, on 1.45 nm², which makes 0.69 of the added species per nm². This is one patch of 1.5 nm² of one glass, whose sites differ from each other and from other patches'. It has strained small rings, and hollows about 5 Å deep. The clean face is metastable, as a rearranged form of a slab of 101 atoms lies about 1.6 eV lower in r²SCAN+rVV10.", "definition": "A binding energy is the energy that takes one electron out of that atom's core shell, with the other electrons relaxed and the nuclei held, as in the main line of an X-ray photoelectron spectrum (XPS). It counts from the clean face's vacuum level, with the substrate's own lines held where they are on the clean face, as spectra are aligned in practice. A measured spectrum counts from the sample's Fermi level, and so lies several eV lower, so it's the distances between the lines here, the substrate's included, that compare with one. A shift is this line less the other, so that a positive one is a higher binding energy. Its initial-state part is the change in the depth of the shell's Kohn–Sham level without a hole, and its final-state part is the rest, which is negative where the hole is better screened. Satellites, multiplets and vibrations are left out.", "method": "Plane-wave PAW DFT in VASP 6.6.1, in r²SCAN, HSE06 and PBEsol, all on that one structure, with a cutoff of 450 eV, real-space projectors, Gaussian smearing of 0.05 eV, the Γ point, and the Coulomb kernel cut off across the vacuum. The PAW files are O, Si_GW, H, W_sv_GW and F. Each energy is the difference of two self-consistent total energies, with and without the hole (ΔSCF). The hole is spherical and has no spin, and the rest of the core is frozen. The runs have no spin. The electron leaves the slab. Our own classical correction turns the thin slab, with a hole in every cell, into a thick solid with one hole. It treats the hole as a charge in a layered dielectric (after Komsa and Pasquarello, Phys. Rev. Lett. 110, 095505, 2013), whose permittivity is the slab's own answer to a field in r²SCAN. With a hole the bands' fillings are held, with few or no empty bands, so VASP's warnings of too few bands and of their order are expected. The energy is minimised until a step gains under 3 meV, or for at most 16 steps (twice, if those still gain over 30), in PBEsol from the ground state's orbitals, and then in each other functional from the last one's. That aims at the state which grows out of the ground state, though where the hole pulls an empty level down, electrons can drift into it. Charges are Bader's, from critic2, and count the hole's own. They're only a rough guide to a shift, since a hole makes its atom's basin swell, and the border between two atoms of one element moves easily. So a species' gain of Bader electrons overstates what the hole draws from the slab, most of all where its atom is bonded to the surface. A bond here is a distance within about 0.4 Å of the sum of two covalent radii.", "scale": "The calculation gives only differences, so each functional is made to match one measured line of each element, which no shift depends on: W 4f7/2 at 31.4 eV from the Fermi level in tungsten (as given by the X-Ray Data Booklet), with HSE06 made to match r²SCAN on a smaller cell of it; F 1s at 694.31 eV in HF gas (as given by Beach, 1985); O 1s at 539.9 eV in H2O gas (as given by Ozaki et al., 2016); Si 2p3/2 at 107.1 eV in SiH4 gas (our estimate from the 107.3 eV that Ozaki et al., 2016 give for Si 2p, which we take for the doublet's centre).", "known_errors": "Our lab check was on OH, water and small molecules on oxides, half of them on TiO₂. r²SCAN missed 14 measured shifts between two lines of one element in one sample by 0.30 eV on average, or 11% of their mean size (HSE06 by 0.31 eV and PBEsol by 0.29 eV), and by 1.1 at most, and had the right sign in 14 of the 14 of 0.2 eV or more. It missed 4 distances between lines of unlike elements by 0.34 eV on average, or 0.16% (HSE06 by 0.26 eV and PBEsol by 0.53 eV), and by 0.5 at most. That met our own marks. It had no case like this one, with such a species on this sort of substrate, so these values' errors may be larger. A transition metal's own line in a compound is less sure: r²SCAN missed 6 measured shifts of Ti, Cr, Fe and Co between gases by 0.45 eV on average, or 18% (HSE06 by 0.30 eV). The scale of W is set in a metallic crystal, and carries over to other materials less well. On such scales r²SCAN's binding energies of gases were off from measurements by -0.1 to +0.1 eV for Sn, -1.2 to -0.3 eV for Ti, -1.1 to -0.3 eV for Cr, +0.3 to +0.4 eV for Fe and +0.2 to +0.9 eV for Co (at most 0.3%), and no other element was tested. A distance between such a line and another element's has that error too, and shifts between like compounds should be surer. On the molecules by which we chose the PAW files, r²SCAN's shifts differed on average from those of all-electron PySCF, whose whole core relaxes, by 0.07 eV for W (1%; 4 molecules; 0.03 eV in the final-state part alone), 0.03 eV for F (3%; 8 molecules; 0.01 eV in the final-state part alone), 0.03 eV for O (2%; 8 molecules; 0.05 eV in the final-state part alone) and 0.18 eV for Si (7%; 6 molecules; 0.11 eV in the final-state part alone). In tests on a few insulators and semiconductors, a line moved by 0.03 eV on average and 0.16 at most with the holes twice as far apart, at the same coverage (21 holes, in PBEsol); by 0.03 eV on average and 0.10 at most with a thicker slab (9 holes, in PBEsol); by 0.01 eV on average and 0.08 at most with a finer k-mesh (15 holes, in PBEsol); by 0.03 eV on average and 0.13 at most with a cutoff of 600 eV and exact projectors (9 holes, in r²SCAN). Between our thin slabs of one compound, the distance of the substrate's own lines from each other varies by up to about 0.4 eV (0.7 in SrTiO₃). No shift of a surface species from a free molecule was checked against measurements, and such a one also has the error of the face's vacuum level. The lines are for this coverage, and include the field of the species in the other cells. In three PBEsol tests outside metals, a quarter of the coverage moved a line by 0.14 to 0.37 eV, or 14 to 27% of the species' change to the vacuum level. A line also depends on its structure: bonds 0.02 Å shorter moved one molecule's Hf 4f by 0.22 eV.", "substrate": {"about": "Its own lines are of a hole on one atom near the clean slab's middle, which is only 5 Å under its outermost atoms, moved by their initial-state shifts to the mean of that element's atoms there.", "binding_energy_eV": {"Si 2p3/2": {"r²SCAN": 108.86, "HSE06": 108.91, "PBEsol": 108.59}, "O 1s": {"r²SCAN": 538.2, "HSE06": 538.17, "PBEsol": 538.16}}, "standard_deviation_of_those_atoms'_levels_in_r²SCAN_eV": {"Si": 0.18, "O": 0.16}, "electronic_permittivity_in_the_slab's_middle_in_r²SCAN": 2.3, "change_of_the_vacuum_level_from_the_clean_face's_in_r²SCAN_eV": 0.21}, "lines": [{"line": "W 4f7/2", "atom": "W1", "which_is": "W in F4W, bonded to 4 F, and to 2 O of the surface", "atoms_like_it_with_itself": 1, "bond_lengths_ang": {"F": [1.84, 1.84, 1.87, 1.89], "surface O": [1.87, 1.88]}, "height_over_the_clean_face's_outermost_heavy_atom_ang": -0.1, "doubt": "Its energy was slow to settle, probably as electrons drifted into a level that the hole pulls down. So every functional's value may include some or all of that transfer, and a measured line may be split, or lie higher. The functionals differ by over 1 eV, which is far more than usual.", "binding_energy_eV": {"r²SCAN": 43.52, "HSE06": 44.13, "PBEsol": 42.87}, "shifts": [{"from": "free WF6's W bonded to 6 F", "eV": {"r²SCAN": -2.35, "HSE06": -2.31, "PBEsol": -2.31}, "initial-state_part_in_r²SCAN_eV": -0.84, "final-state_part_in_r²SCAN_eV": -1.51}], "in_r²SCAN": {"bader_charge_without_and_with_the_hole_e": [3.32, 3.15], "species'_gain_of_bader_electrons_with_the_hole": 0.66, "correction_for_the_hole's_images_already_included_eV": 2.29}}, {"line": "F 1s", "atom": "F2", "which_is": "F in F4W, bonded to W", "atoms_like_it_with_itself": 4, "bond_lengths_ang": {"W": [1.87]}, "height_over_the_clean_face's_outermost_heavy_atom_ang": -1.5, "binding_energy_eV": {"r²SCAN": 691.51, "HSE06": 691.54, "PBEsol": 691.39}, "shifts": [{"from": "free WF6's F bonded to W", "eV": {"r²SCAN": -1.88, "HSE06": -1.91, "PBEsol": -1.95}, "initial-state_part_in_r²SCAN_eV": -0.83, "final-state_part_in_r²SCAN_eV": -1.05}], "in_r²SCAN": {"bader_charge_without_and_with_the_hole_e": [-0.62, 0.03], "species'_gain_of_bader_electrons_with_the_hole": 0.24, "range_of_the_like_atoms'_initial-state_shifts_from_this_one_eV": [-0.07, 0.39], "correction_for_the_hole's_images_already_included_eV": 2.25}}, {"line": "O 1s", "atom": "O3", "which_is": "surface O bonded to Si, and to W of the species", "atoms_like_it_with_itself": 2, "bond_lengths_ang": {"Si": [1.66], "species W": [1.88]}, "height_over_the_clean_face's_outermost_heavy_atom_ang": -0.4, "binding_energy_eV": {"r²SCAN": 538.14, "HSE06": 538.22, "PBEsol": 538.1}, "shifts": [{"from": "the substrate's own line", "eV": {"r²SCAN": -0.06, "HSE06": 0.05, "PBEsol": -0.06}, "initial-state_part_in_r²SCAN_eV": 0.7, "final-state_part_in_r²SCAN_eV": -0.76}], "in_r²SCAN": {"bader_charge_without_and_with_the_hole_e": [-1.28, -0.78], "correction_for_the_hole's_images_already_included_eV": 2.28}}], "agreement_of_the_functionals": {"shifts_whose_sign_they_agree_on": 2, "shifts_whose_sign_they_disagree_on": 0, "other_shifts_within_0.1_eV_of_zero_in_one_or_more": 1, "their_mean_span": "0.07 eV, or 5% of the shifts' mean size"}, "clean_face's_top_atoms'_binding_energies_in_r²SCAN_eV": ["O bonded to H and Si, 0.0 Å deep: 537.80", "O bonded to H and Si, 0.4 Å deep: 538.92", "O bonded to 2 Si, 2.8 Å deep: 538.15"], "structure": {"about": "In Å, with z along the outward normal. The atoms with lines are numbered, and the rest of the species and the slab's nearest atoms follow.", "cell_ang": [[12.048, 0.0, 0.0], [-0.184, 12.041, 0.0], [0.0, 0.0, 22.0]], "atoms": ["W1 0.00 0.00 0.00", "F2 1.19 -0.14 -1.43", "O3 -0.41 -1.81 -0.32", "F 1.42 -0.30 1.13", "F -1.54 0.36 -1.04", "F -1.03 0.11 1.52", "Si -1.21 -2.47 -1.61", "O 0.24 1.85 -0.15", "O -0.82 -1.48 -2.79", "H -3.87 0.46 -0.02", "O -2.78 -2.38 -1.30", "O -0.78 -4.00 -1.99", "O 2.34 1.32 -3.54", "O -4.06 -0.49 0.09", "O -3.87 2.08 -0.33", "O 2.52 -1.35 -3.88", "O -1.70 3.41 -1.05", "Si -4.09 -1.36 -1.23", "Si -0.14 3.12 -1.13", "Si 1.88 0.04 -4.44", "O 0.26 0.04 -4.54", "O -4.30 -0.45 -2.58", "O 0.28 2.75 -2.68", "Si -3.29 3.26 -1.31", "Si -1.04 -0.86 -4.24", "O -2.45 -0.05 -4.38", "Si 1.77 2.84 -3.35"]}, "run_times": ["the ground state of a slab in VASP, in PBEsol and then r²SCAN and then HSE06, with its answer to a field (104 atoms): 865 s on 16 vCPUs (Intel Xeon).", "a core hole of a slab in VASP, in PBEsol and then r²SCAN and then HSE06, 3 runs (104 atoms): 518 to 901 s each on 16 vCPUs (AMD EPYC, Intel Xeon)."]}